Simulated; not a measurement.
{"formula": "HgSe", "space_group": "F-43m", "property": "relaxed structure and ground state", "method": {"name": "PBE+D3", "program": "dft", "in_general": "The crystal is relaxed with density functional theory in a plane-wave PAW code, using PBE+D3, with spin. That is PBE, a GGA functional, with the D3(BJ) correction for dispersion forces. DFT starts from a learned potential's guess (PET-MAD or PET-OMat) where that lies near the starting structure, and from the starting structure too where the guess goes far. A few collinear magnetic orders are tried wherever a moment survives, and the relaxation keeps the starting symmetry unless such an order lowers it. All this is at 0 K, for perfectly ordered crystals, without zero-point energy, spin–orbit coupling or a Hubbard U."}, "structure": {"cell": {"a": 6.172}, "sites": [["Hg", "4a", 0, 0, 0], ["Se", "4c", 0.25, 0.25, 0.25]], "relaxed_in": "PBE+D3", "starting_structure": "a measured one from the Crystallography Open Database", "before_relaxation": {"space_group": "F-43m", "cell": {"a": 6.072}, "sites": [["Hg", "4a", 0, 0, 0], ["Se", "4c", 0.25, 0.25, 0.25]]}}, "values": {"volume_Å3_per_atom": 29.39, "density_g_per_cm3": 7.9, "formation_energy_eV_per_atom": -0.167, "band_gap_eV": 0.0, "magnetic_order": "none"}, "measured": ["Measured at an unlisted temperature: a = 6.084 Å (Earley, American Mineralogist 35, 337, 1950; COD 9000047). The relaxed volume is 4.4% larger.", "The calculation began from the structure of COD 1538962 (Inorganic Materials (USSR) 25, 198, 1989)."], "notes_on_the_results": {"notes": ["Relaxed HgSe: space group F-43m, 2 atoms in the primitive cell, 29.39 Å³ per atom, 7.90 g/cm³", "Neighbours: Hg has 4 Se at 2.67 Å [HgSe₄ tetrahedron]. Se has 4 Hg at 2.67 Å.", "Formation energy: −0.167 eV per atom, from bcc Hg (space group Im-3m; PBE+D3 puts this form 10 meV per atom lower than α-Hg) and trigonal Se (space group P3_121).", "Magnetism: no moments. No lower state came from starting with parallel spins.", "Band gap (PBE+D3): none, or under 0.05 eV, as the valence and conduction bands touch or nearly do. The density of states at the Fermi level, averaged over about 0.1 eV, is under 0.02 per eV per atom."]}, "run_times": {"this_calculation": ["PBE+D3 single point, 4 runs (2 atoms): from 3 s (1,024 k-points, light settings) to 12 s (1,024 k-points, spin-polarised, light settings) on 4 vCPUs (Intel Xeon), summing to 26 s.", "PBE+D3 relaxation, 2 runs (2 atoms): 13 s (15×15×15 k-mesh, 3 steps) and 31 s (12×12×12 k-mesh, 4 steps) on 4 vCPUs (Intel Xeon).", "PBE+D3 single point with band energies, 3 runs (2 atoms, 9×9×9 k-mesh): from 1 s (bands at 2 k-points) to 7 s (bands at 376 k-points) on 4 vCPUs (Intel Xeon), summing to 11 s.", "s-dftd3, D3 dispersion energies at several volumes (2 atoms): 1 s on 4 vCPUs (AMD EPYC).", "Together these used 5.5 vCPU-minutes."]}}